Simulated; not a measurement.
{"formula": "K4MnMo4O15", "space_group": "P-3", "property": "electric field gradients and quadrupole couplings", "method": {"name": "r²SCAN+U (U = 1.7 eV on Mn and 2.7 eV on Mo)", "program": "dft", "known_error": "In our tests on 74 crystals, none a known magnet or with a U, 83 quadrupole couplings lay typically 10% from the measured ones, but small ones can be far off, and in four salts with nearly degenerate d orbitals Fe's Mössbauer splittings were mostly 1.6 to 3 times too large."}, "notes": ["The gradients are for atoms at rest. Vzz is the tensor's principal value of largest size. A coupling is the size of eQVzz/h, for the isotope's tabulated quadrupole moment Q (Stone, IAEA, INDC(NDS)-0833, 2021). A site's number counts its element's sites in the structure's order.", "The gradients are those of the magnetic state, whose order, uneven filling of the orbitals or slight distortion can give a site a gradient or an asymmetry that the structure's symmetry forbids. Where it makes a site's atoms differ, the largest is given. An NQR line leaves out the hyperfine field of that order, which would split it.", "The remaining notes are on the crystal's structure and ground state.", "In our tests on oxides of divalent Mn or Ni, the gap in r²SCAN with a U was mostly too narrow, by up to 1.8 eV.", "r²SCAN+U can choose the wrong magnetic order, or give one to a crystal that really has none."], "caution": "Some of these results are doubtful; see the notes after them.", "structure": {"cell": {"a": 10.374, "c": 8.169}, "sites": [["K", "1a", 0, 0, 0], ["K", "1b", 0, 0, 0.5], ["K", "6g", 0.0889, 0.3917, 0.1384], ["Mn", "2d", "1/3", "2/3", 0.464], ["Mo", "2d", "1/3", "2/3", 0.8599], ["Mo", "6g", 0.0178, 0.3406, 0.6391], ["O", "6g", 0.0085, 0.2172, 0.7916], ["O", "6g", 0.017, 0.2744, 0.4437], ["O", "6g", 0.1409, 0.6361, 0.3388], ["O", "6g", 0.1757, 0.6548, 0.9511], ["O", "6g", 0.1875, 0.519, 0.6622]], "relaxed_in": "r²SCAN+U (U = 1.7 eV on Mn and 2.7 eV on Mo)", "starting_structure": "a calculated one from the Materials Project"}, "values": {"sites": {"K1": {"Vzz_1e21_V_per_m2": -1.16, "asymmetry": 0.0, "isotope": "39K", "quadrupole_coupling_size_MHz": 1.69, "highest_NQR_line_MHz": 0.843}, "K2": {"Vzz_1e21_V_per_m2": 2.52, "asymmetry": 0.0, "isotope": "39K", "quadrupole_coupling_size_MHz": 3.67, "highest_NQR_line_MHz": 1.83}, "K3": {"Vzz_1e21_V_per_m2": 1.64, "asymmetry": 0.56, "isotope": "39K", "quadrupole_coupling_size_MHz": 2.39, "highest_NQR_line_MHz": 1.26}, "Mn": {"Vzz_1e21_V_per_m2": 0.32, "asymmetry": 0.0, "Vzz_axis": "along c", "isotope": "55Mn", "quadrupole_coupling_size_MHz": 2.57, "highest_NQR_line_MHz": 0.77}, "Mo1": {"Vzz_1e21_V_per_m2": 7.34, "asymmetry": 0.0, "isotope": "95Mo", "quadrupole_coupling_size_MHz": 3.91, "highest_NQR_line_MHz": 1.17}, "Mo2": {"Vzz_1e21_V_per_m2": -2.22, "asymmetry": 0.51, "isotope": "95Mo", "quadrupole_coupling_size_MHz": 1.18, "highest_NQR_line_MHz": 0.339}, "O1": {"Vzz_1e21_V_per_m2": 1.68, "asymmetry": 0.76, "isotope": "17O", "quadrupole_coupling_size_MHz": 1.04, "highest_NQR_line_MHz": 0.287}, "O2": {"Vzz_1e21_V_per_m2": 1.64, "asymmetry": 0.8, "isotope": "17O", "quadrupole_coupling_size_MHz": 1.02, "highest_NQR_line_MHz": 0.278}, "O3": {"Vzz_1e21_V_per_m2": 3.31, "asymmetry": 0.57, "isotope": "17O", "quadrupole_coupling_size_MHz": 2.05, "highest_NQR_line_MHz": 0.581}, "O4": {"Vzz_1e21_V_per_m2": 1.66, "asymmetry": 0.41, "isotope": "17O", "quadrupole_coupling_size_MHz": 1.02, "highest_NQR_line_MHz": 0.298}, "O5": {"Vzz_1e21_V_per_m2": 4.21, "asymmetry": 0.59, "isotope": "17O", "quadrupole_coupling_size_MHz": 2.6, "highest_NQR_line_MHz": 0.738}}}, "ground_state": {"method": "r²SCAN+U", "program": "dft", "energy_above_hull_meV_per_atom": 0, "magnetic_order": "antiferromagnetic"}, "notes_on_the_results": {"notes": ["By Löwdin's projections, Mn's d orbitals hold 5.19 electrons, and dxy + dx²−y² − (dxz + dyz)/2 − dz² is 0.00, with z along the axis of Vzz. These counts move charge from anions to cations, so they compare only between sites with like neighbours, and to about 0.03 electron. A positive imbalance makes Vzz more positive, but uneven p orbitals, which aren't counted, often outweigh it.", "Where the asymmetry is near 1, Vzz's sign and axis say little."]}, "run_times": {"this_property": ["r²SCAN+U single point with electric field gradients (48 atoms, 80 k-points, spin-polarised): 87 s on 16 vCPUs (AMD EPYC).", "r²SCAN+U single point (48 atoms, 80 k-points, spin-polarised): 2.0 min on 16 vCPUs (AMD EPYC).", "Together these used 55 vCPU-minutes."]}}